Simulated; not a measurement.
{"formula": "CaZn2", "space_group": "Imma", "property": "the elastic constants, and the bulk, shear and Young's moduli", "method": {"name": "small strains, starting from the crystal as relaxed in PBE+D3", "program": "our DFT code", "run_in": "PBE+D3", "as_run": ["Our DFT code strained the relaxed crystal, in PBE+D3."], "in_general": "The cell is strained slightly along each independent direction, its atoms are relaxed, and the elastic constants are read from the stresses, in the ground state's own method and magnetic order. The moduli are Hill's means for a dense polycrystal at 0 K. They say how a perfect crystal gives at first, and nothing of when it yields or breaks. Our DFT code, VASP or ABINIT gives the forces and stresses, and our own scripts fit the constants to them. Outside our DFT code they also relax the atoms, and they correct VASP's stress for its cutoff."}, "notes": ["Our DFT code strained the relaxed crystal, in PBE+D3."], "values": {"bulk_modulus_in_GPa": 51, "shear_modulus_in_GPa": 27, "Young's_modulus_in_GPa": 69}, "structure": {"cell": {"a": 4.516, "b": 7.221, "c": 7.402}, "sites": [["Ca", "4e", 0, 0.25, 0.0527], ["Zn", "8h", 0, 0.0619, 0.6636]], "relaxed_in": "PBE+D3", "starting_structure": "a calculated one from the Materials Project"}, "notes_on_the_results": {"notes": ["Elastic constants in GPa (atoms relaxed under strains of about 2%, x along a and y in the plane of a and b): C₁₁ = 116, C₁₂ = 14.8, C₁₃ = 35.5, C₂₂ = 94.4, C₂₃ = 36.9, C₃₃ = 75.8, C₄₄ = 23.5, C₅₅ = 34.0, C₆₆ = 18.3.", "A polycrystal, by Hill's mean: bulk modulus 51.1 GPa, shear modulus 26.9 GPa, Young's modulus 68.7 GPa, Poisson's ratio 0.28."]}, "run_times": {"this_calculation": ["Our DFT code, PBE+D3 relaxation in a fixed cell for the elastic constants, 6 runs (6 atoms, 15×15×15 k-mesh): from 40 s (4 steps) to 1.8 min (5 steps) on 16 vCPUs, summing to 7.2 min."]}}